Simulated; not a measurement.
{"material": "amorphous Al₀.₅Si₀.₅O₁.₅N₀.₁₇ on GaN", "family": "amorphous insulators on GaN and silicon carbide", "design": {"channel": "GaN", "host": "Al", "guest": "Si", "share": 0.5, "nitrogen": 0.1}, "what": "one periodic stack of amorphous Al₀.₅Si₀.₅O₁.₅N₀.₁₇ and GaN(0001), with two interfaces", "formula": "Al24Ga120H18N128O81Si24", "method": "Quenched from the melt with the learned potential PET-MAD, and partly relaxed in r²SCAN with the channel's inner planes held. The barriers use this stack's line-up, HSE06 edges for the channel, and dielectric-dependent PBE0 edges for the vibrating glass. The channel is two mirrored halves, whose backs are capped with hydrogen and face each other across a gap.", "check_against_measurements": {"summary": "Barriers for holes were compared with 18 photoemission values from three groups, mostly of simple oxides on GaN. A change of insulator within one group's values was 0.63 eV off, against 1.03 eV for predicting no change, but among the metal oxides alone it was hardly better than predicting no change. Barriers for electrons failed the same check (1.6 eV off, no better than no change), and oxynitrides, the interface's own dipole and the other properties are unchecked.", "properties": {"barrier for holes": {"bar": "missed, with an error in a change of 0.63 eV, where 0.5 was allowed and predicting no change gives 1.03", "least_change_taken_as_resolved": "0.65 eV"}}, "failed": {"barrier for electrons": "an error in a change of 1.63 eV, against a bar of 0.50 and 1.60 for predicting no change"}}, "known_limit": "Against 12 measured cases on GaN and SiC, ten of this method's conduction edges were within about 0.8 eV, as often high as low. MgO's was about 3 eV too low, and that of an oxide of Al and Ti 1.5 eV too high. So a change in the barrier for electrons between insulators was no better than predicting none.", "caveats": ["By our own rule, a cell is partly crystallised if its cations' strongest Bragg peak is over half a perfect crystal's. Glassy ones have 0.15 to 0.4 of it, and some lie between.", "The hybrid's gaps of these glasses can miss those of real films by about 2 eV either way. Silica's is 9.9 eV against a measured 8.9 (Afanas'ev and Stesmans, 2000), and MgO's barriers on GaN are 2.3 eV for holes and 0.1 for electrons, against a measured 1.2 and 2.8 (Supardan and colleagues, 2019)."], "against_photoemission": "This very pair wasn't compared. In the check's Al₂O₃ on GaN, the insulator's conduction edge over the channel's valence edge is 0.13 eV above the median of 3 series of measurements (whose values span 0.8 eV), and the barrier for holes is within 0.1 eV of the median of 2 series of measurements (whose values span 0.8 eV). In the check's Al₀.₆₄Ti₀.₃₆O₁.₆₈ on GaN, the insulator's conduction edge over the channel's valence edge is 1.55 eV above one group's measured value, and the barrier for holes is 0.66 eV above one group's measured value. In the check's SiO₂ on GaN, the barrier for holes is within 0.1 eV of the median of 2 series of measurements (whose values span 1.2 eV). Nitrogen moves the valence edge, and this design may miss by another amount.", "quench_ps": 13.8, "partly_crystallised": false, "strongest_bragg_peak_of_the_cations": 0.31, "barriers_ev": {"electrons": 2.966, "holes": 1.372}, "r2scan_gap_at_one_k_point_ev": 1.404, "largest_force_left_ev_angstrom": 0.064, "structure_from_learned_potential": {"lattice_angstrom": [[9.567, 5.524, 0.0], [-9.567, 5.524, 0.0], [0.0, 0.0, 47.838]], "sites_fractional": [["Ga", 0.0053, 0.5114, 0.5862], ["Ga", 0.1769, 0.8304, 0.5853], ["Ga", 0.0044, 0.003, 0.5854], ["Ga", 0.1753, 0.3362, 0.5854], ["Ga", 0.3404, 0.6643, 0.5873], ["Ga", 0.3318, 0.1609, 0.5866], ["Ga", 0.5073, 0.4998, 0.586], ["Ga", 0.6732, 0.8347, 0.5861], ["Ga", 0.5034, 0.0012, 0.5847], ["Ga", 0.6718, 0.3371, 0.5837], ["Ga", 0.8349, 0.6647, 0.5886], ["Ga", 0.837, 0.168, 0.5848], ["N", 0.1767, 0.666, 0.5716], ["N", 0.3374, 0.9993, 0.5717], ["N", 0.1678, 0.1674, 0.5722], ["N", 0.34, 0.4979, 0.5721], ["N", 0.5055, 0.835, 0.5739], ["N", 0.4993, 0.3287, 0.573], ["N", 0.6696, 0.668, 0.5727], ["N", 0.8402, 0.0041, 0.572], ["N", 0.6719, 0.1684, 0.5724], ["N", 0.8371, 0.5027, 0.5717], ["N", 0.0057, 0.8341, 0.5757], ["N", 0.0055, 0.3387, 0.5756], ["Ga", 0.1684, 0.6665, 0.5317], ["Ga", 0.3337, 0.0001, 0.5316], ["Ga", 0.167, 0.1668, 0.5318], ["Ga", 0.3346, 0.5002, 0.5319], ["Ga", 0.5003, 0.8328, 0.5326], ["Ga", 0.4992, 0.3327, 0.5322], ["Ga", 0.6669, 0.6666, 0.5323], ["Ga", 0.834, 0.0002, 0.5316], ["Ga", 0.667, 0.1668, 0.5316], ["Ga", 0.8341, 0.5011, 0.5318], ["Ga", 0.0002, 0.8326, 0.533], ["Ga", 0.0012, 0.3349, 0.5327], ["N", 0.0, 0.5, 0.5188], ["N", 0.1667, 0.8333, 0.5188], ["N", 0.0, 0.0, 0.5188], ["N", 0.1667, 0.3333, 0.5188], ["N", 0.3333, 0.6667, 0.5188], ["N", 0.3333, 0.1667, 0.5188], ["N", 0.5, 0.5, 0.5188], ["N", 0.6667, 0.8333, 0.5188], ["N", 0.5, 0.0, 0.5188], ["N", 0.6667, 0.3333, 0.5188], ["N", 0.8333, 0.6667, 0.5188], ["N", 0.8333, 0.1667, 0.5188], ["Ga", 0.0, 0.5, 0.4779], ["Ga", 0.1667, 0.8333, 0.4779], ["Ga", 0.0, 0.0, 0.4779], ["Ga", 0.1667, 0.3333, 0.4779], ["Ga", 0.3333, 0.6667, 0.4779], ["Ga", 0.3333, 0.1667, 0.4779], ["Ga", 0.5, 0.5, 0.4779], ["Ga", 0.6667, 0.8333, 0.4779], ["Ga", 0.5, 0.0, 0.4779], ["Ga", 0.6667, 0.3333, 0.4779], ["Ga", 0.8333, 0.6667, 0.4779], ["Ga", 0.8333, 0.1667, 0.4779], ["N", 0.1667, 0.6667, 0.4646], ["N", 0.3333, 1.0, 0.4646], ["N", 0.1667, 0.1667, 0.4646], ["N", 0.3333, 0.5, 0.4646], ["N", 0.5, 0.8333, 0.4646], ["N", 0.5, 0.3333, 0.4646], ["N", 0.6667, 0.6667, 0.4646], ["N", 0.8333, 1.0, 0.4646], ["N", 0.6667, 0.1667, 0.4646], ["N", 0.8333, 0.5, 0.4646], ["N", 0.0, 0.8333, 0.4646], ["N", 1.0, 0.3333, 0.4646], ["Ga", 0.1667, 0.6667, 0.4236], ["Ga", 0.3333, 1.0, 0.4236], ["Ga", 0.1667, 0.1667, 0.4236], ["Ga", 0.3333, 0.5, 0.4236], ["Ga", 0.5, 0.8333, 0.4236], ["Ga", 0.5, 0.3333, 0.4236], ["Ga", 0.6667, 0.6667, 0.4236], ["Ga", 0.8333, 1.0, 0.4236], ["Ga", 0.6667, 0.1667, 0.4236], ["Ga", 0.8333, 0.5, 0.4236], ["Ga", 0.0, 0.8333, 0.4236], ["Ga", 1.0, 0.3333, 0.4236], ["N", 0.0, 0.5, 0.4103], ["N", 0.1667, 0.8333, 0.4103], ["N", 0.0, 0.0, 0.4103], ["N", 0.1667, 0.3333, 0.4103], ["N", 0.3333, 0.6667, 0.4103], ["N", 0.3333, 0.1667, 0.4103], ["N", 0.5, 0.5, 0.4103], ["N", 0.6667, 0.8333, 0.4103], ["N", 0.5, 0.0, 0.4103], ["N", 0.6667, 0.3333, 0.4103], ["N", 0.8333, 0.6667, 0.4103], ["N", 0.8333, 0.1667, 0.4103], ["Ga", 0.0, 0.5, 0.3694], ["Ga", 0.1667, 0.8333, 0.3694], ["Ga", 0.0, 0.0, 0.3694], ["Ga", 0.1667, 0.3333, 0.3694], ["Ga", 0.3333, 0.6667, 0.3694], ["Ga", 0.3333, 0.1667, 0.3694], ["Ga", 0.5, 0.5, 0.3694], ["Ga", 0.6667, 0.8333, 0.3694], ["Ga", 0.5, 0.0, 0.3694], ["Ga", 0.6667, 0.3333, 0.3694], ["Ga", 0.8333, 0.6667, 0.3694], ["Ga", 0.8333, 0.1667, 0.3694], ["N", 0.1667, 0.6667, 0.356], ["N", 0.3333, 1.0, 0.356], ["N", 0.1667, 0.1667, 0.356], ["N", 0.3333, 0.5, 0.356], ["N", 0.5, 0.8333, 0.356], ["N", 0.5, 0.3333, 0.356], ["N", 0.6667, 0.6667, 0.356], ["N", 0.8333, 1.0, 0.356], ["N", 0.6667, 0.1667, 0.356], ["N", 0.8333, 0.5, 0.356], ["N", 0.0, 0.8333, 0.356], ["N", 1.0, 0.3333, 0.356], ["H", 0.3333, 1.0, 0.3346], ["H", 0.1667, 0.1667, 0.3346], ["H", 0.3333, 0.5, 0.3346], ["H", 0.5, 0.8333, 0.3346], ["H", 0.6667, 0.6667, 0.3346], ["H", 0.6667, 0.1667, 0.3346], ["H", 0.8333, 0.5, 0.3346], ["H", 0.0, 0.8333, 0.3346], ["H", 1.0, 0.3333, 0.3346], ["Ga", 0.9911, 0.4849, 0.0007], ["Ga", 0.1543, 0.8326, 0.9978], ["Ga", 0.0003, 0.0061, 0.001], ["Ga", 0.172, 0.3372, 0.0019], ["Ga", 0.3353, 0.6725, 0.9981], ["Ga", 0.3245, 0.1656, 0.0001], ["Ga", 0.4935, 0.5025, 0.9998], ["Ga", 0.668, 0.8501, 0.9987], ["Ga", 0.4936, 0.0094, 0.9999], ["Ga", 0.6631, 0.3414, 0.9975], ["Ga", 0.8296, 0.6679, 0.0005], ["Ga", 0.8384, 0.1839, 0.0017], ["N", 0.1592, 0.6637, 0.01], ["N", 0.3228, 0.9963, 0.0135], ["N", 0.1639, 0.1672, 0.0155], ["N", 0.3358, 0.5092, 0.0142], ["N", 0.4998, 0.8447, 0.0129], ["N", 0.494, 0.3356, 0.0127], ["N", 0.6635, 0.6743, 0.0113], ["N", 0.8343, 0.0113, 0.0133], ["N", 0.6643, 0.1748, 0.0124], ["N", 0.8323, 0.5018, 0.0129], ["N", 0.9919, 0.8339, 0.0135], ["N", 0.0084, 0.3367, 0.0167], ["Ga", 0.1662, 0.6665, 0.0529], ["Ga", 0.3317, 0.9992, 0.054], ["Ga", 0.1666, 0.1667, 0.0551], ["Ga", 0.334, 0.5014, 0.0545], ["Ga", 0.5, 0.8348, 0.0537], ["Ga", 0.499, 0.3333, 0.0537], ["Ga", 0.6659, 0.6679, 0.0535], ["Ga", 0.8337, 0.0015, 0.0542], ["Ga", 0.6658, 0.1675, 0.0538], ["Ga", 0.833, 0.4997, 0.0541], ["Ga", 0.9996, 0.8336, 0.0542], ["Ga", 0.0016, 0.3338, 0.056], ["N", 0.0, 0.5, 0.0677], ["N", 0.1667, 0.8333, 0.0677], ["N", 0.0, 0.0, 0.0677], ["N", 0.1667, 0.3333, 0.0677], ["N", 0.3333, 0.6667, 0.0677], ["N", 0.3333, 0.1667, 0.0677], ["N", 0.5, 0.5, 0.0677], ["N", 0.6667, 0.8333, 0.0677], ["N", 0.5, 0.0, 0.0677], ["N", 0.6667, 0.3333, 0.0677], ["N", 0.8333, 0.6667, 0.0677], ["N", 0.8333, 0.1667, 0.0677], ["Ga", 0.0, 0.5, 0.1086], ["Ga", 0.1667, 0.8333, 0.1086], ["Ga", 0.0, 0.0, 0.1086], ["Ga", 0.1667, 0.3333, 0.1086], ["Ga", 0.3333, 0.6667, 0.1086], ["Ga", 0.3333, 0.1667, 0.1086], ["Ga", 0.5, 0.5, 0.1086], ["Ga", 0.6667, 0.8333, 0.1086], ["Ga", 0.5, 0.0, 0.1086], ["Ga", 0.6667, 0.3333, 0.1086], ["Ga", 0.8333, 0.6667, 0.1086], ["Ga", 0.8333, 0.1667, 0.1086], ["N", 0.1667, 0.6667, 0.122], ["N", 0.3333, 1.0, 0.122], ["N", 0.1667, 0.1667, 0.122], ["N", 0.3333, 0.5, 0.122], ["N", 0.5, 0.8333, 0.122], ["N", 0.5, 0.3333, 0.122], ["N", 0.6667, 0.6667, 0.122], ["N", 0.8333, 1.0, 0.122], ["N", 0.6667, 0.1667, 0.122], ["N", 0.8333, 0.5, 0.122], ["N", 0.0, 0.8333, 0.122], ["N", 1.0, 0.3333, 0.122], ["Ga", 0.1667, 0.6667, 0.1629], ["Ga", 0.3333, 1.0, 0.1629], ["Ga", 0.1667, 0.1667, 0.1629], ["Ga", 0.3333, 0.5, 0.1629], ["Ga", 0.5, 0.8333, 0.1629], ["Ga", 0.5, 0.3333, 0.1629], ["Ga", 0.6667, 0.6667, 0.1629], ["Ga", 0.8333, 1.0, 0.1629], ["Ga", 0.6667, 0.1667, 0.1629], ["Ga", 0.8333, 0.5, 0.1629], ["Ga", 0.0, 0.8333, 0.1629], ["Ga", 1.0, 0.3333, 0.1629], ["N", 0.0, 0.5, 0.1763], ["N", 0.1667, 0.8333, 0.1763], ["N", 0.0, 0.0, 0.1763], ["N", 0.1667, 0.3333, 0.1763], ["N", 0.3333, 0.6667, 0.1763], ["N", 0.3333, 0.1667, 0.1763], ["N", 0.5, 0.5, 0.1763], ["N", 0.6667, 0.8333, 0.1763], ["N", 0.5, 0.0, 0.1763], ["N", 0.6667, 0.3333, 0.1763], ["N", 0.8333, 0.6667, 0.1763], ["N", 0.8333, 0.1667, 0.1763], ["Ga", 0.0, 0.5, 0.2172], ["Ga", 0.1667, 0.8333, 0.2172], ["Ga", 0.0, 0.0, 0.2172], ["Ga", 0.1667, 0.3333, 0.2172], ["Ga", 0.3333, 0.6667, 0.2172], ["Ga", 0.3333, 0.1667, 0.2172], ["Ga", 0.5, 0.5, 0.2172], ["Ga", 0.6667, 0.8333, 0.2172], ["Ga", 0.5, 0.0, 0.2172], ["Ga", 0.6667, 0.3333, 0.2172], ["Ga", 0.8333, 0.6667, 0.2172], ["Ga", 0.8333, 0.1667, 0.2172], ["N", 0.1667, 0.6667, 0.2305], ["N", 0.3333, 1.0, 0.2305], ["N", 0.1667, 0.1667, 0.2305], ["N", 0.3333, 0.5, 0.2305], ["N", 0.5, 0.8333, 0.2305], ["N", 0.5, 0.3333, 0.2305], ["N", 0.6667, 0.6667, 0.2305], ["N", 0.8333, 1.0, 0.2305], ["N", 0.6667, 0.1667, 0.2305], ["N", 0.8333, 0.5, 0.2305], ["N", 0.0, 0.8333, 0.2305], ["N", 1.0, 0.3333, 0.2305], ["H", 0.3333, 1.0, 0.2519], ["H", 0.1667, 0.1667, 0.2519], ["H", 0.3333, 0.5, 0.2519], ["H", 0.5, 0.8333, 0.2519], ["H", 0.6667, 0.6667, 0.2519], ["H", 0.6667, 0.1667, 0.2519], ["H", 0.8333, 0.5, 0.2519], ["H", 0.0, 0.8333, 0.2519], ["H", 1.0, 0.3333, 0.2519], ["O", 0.5257, 0.9466, 0.9153], ["O", 0.7929, 0.6382, 0.6245], ["O", 0.0245, 0.436, 0.9258], ["O", 0.6971, 0.9249, 0.9611], ["Si", 0.7363, 0.3559, 0.685], ["Al", 0.1534, 0.1842, 0.9474], ["Al", 0.3742, 0.4242, 0.7984], ["Al", 0.3395, 0.9936, 0.6386], ["O", 0.4485, 0.3231, 0.8209], ["O", 0.0849, 0.9498, 0.7078], ["O", 0.8041, 0.1431, 0.6257], ["Si", 0.1565, 0.489, 0.9046], ["Si", 0.4597, 0.6197, 0.7], ["O", 0.3458, 0.6475, 0.7151], ["O", 0.1625, 0.2576, 0.8394], ["O", 0.0126, 0.5885, 0.6204], ["Si", 0.2115, 0.6604, 0.7268], ["Al", 0.1258, 0.2445, 0.7545], ["O", 0.319, 0.5389, 0.7897], ["O", 0.0953, 0.3785, 0.8784], ["O", 0.1248, 0.8464, 0.9598], ["O", 0.026, 0.0644, 0.7553], ["O", 0.1575, 0.601, 0.6639], ["N", 0.6228, 0.6878, 0.8717], ["O", 0.7642, 0.9794, 0.9039], ["Si", 0.7318, 0.3419, 0.7922], ["O", 0.507, 0.4746, 0.6259], ["N", 0.6474, 0.3664, 0.959], ["O", 0.6825, 0.947, 0.83], ["O", 0.1934, 0.2609, 0.7886], ["Al", 0.5887, 0.2033, 0.9399], ["O", 0.6549, 0.4725, 0.8576], ["O", 0.0159, 0.8061, 0.7604], ["N", 0.0572, 0.517, 0.7172], ["O", 0.2362, 0.8054, 0.7152], ["O", 0.4935, 0.3084, 0.7229], ["O", 0.8153, 0.9958, 0.671], ["N", 0.2702, 0.1004, 0.6236], ["O", 0.5115, 0.0907, 0.7243], ["Si", 0.6646, 0.5139, 0.9464], ["O", 0.2482, 0.8214, 0.6221], ["O", 0.8001, 0.0751, 0.7842], ["Al", 0.9798, 0.909, 0.7364], ["O", 0.7486, 0.3408, 0.7208], ["N", 0.6385, 0.1889, 0.6737], ["O", 0.3673, 0.4888, 0.6766], ["O", 0.4448, 0.3968, 0.8919], ["Si", 0.6015, 0.4666, 0.8262], ["O", 0.966, 0.1794, 0.9353], ["O", 0.909, 0.203, 0.8362], ["O", 0.814, 0.6485, 0.96], ["O", 0.2095, 0.3409, 0.9654], ["O", 0.7258, 0.8743, 0.6225], ["Si", 0.7071, 0.9015, 0.6968], ["O", 0.2114, 0.1818, 0.9133], ["O", 0.2944, 0.4922, 0.9186], ["O", 0.444, 0.1785, 0.9201], ["Al", 0.7067, 0.7952, 0.9023], ["O", 0.2608, 0.3251, 0.7276], ["O", 0.1928, 0.6641, 0.7603], ["N", 0.7996, 0.922, 0.726], ["O", 0.5444, 0.5779, 0.8193], ["O", 0.0086, 0.7124, 0.9078], ["Al", 0.6667, 0.1828, 0.6369], ["O", 0.6959, 0.2296, 0.8163], ["Si", 0.1299, 0.1417, 0.8148], ["O", 0.3669, 0.9893, 0.6757], ["Si", 0.1658, 0.7727, 0.8958], ["Al", 0.5545, 0.7284, 0.84], ["Al", 0.3069, 0.8405, 0.8377], ["O", 0.6085, 0.2572, 0.7686], ["Al", 0.5275, 0.8494, 0.9432], ["O", 0.4733, 0.0402, 0.9614], ["O", 0.0016, 0.019, 0.9625], ["O", 0.9723, 0.2543, 0.7441], ["Al", 0.3726, 0.1429, 0.8348], ["Si", 0.3582, 0.2263, 0.8984], ["O", 0.5133, 0.5511, 0.7228], ["Si", 0.1758, 0.1652, 0.6381], ["Si", 0.4179, 0.5861, 0.9405], ["O", 0.8606, 0.8439, 0.9232], ["O", 0.5077, 0.0445, 0.6231], ["O", 0.3946, 0.7342, 0.8341], ["O", 0.715, 0.4714, 0.8044], ["Si", 0.5954, 0.5272, 0.8832], ["O", 0.3496, 0.1535, 0.8693], ["O", 0.2766, 0.1301, 0.9631], ["O", 0.1993, 0.7504, 0.8079], ["Al", 0.8616, 0.0615, 0.7518], ["Al", 0.9298, 0.391, 0.7417], ["O", 0.5535, 0.7166, 0.924], ["O", 0.6793, 0.338, 0.6228], ["Si", 0.8327, 0.014, 0.6381], ["Al", 0.9675, 0.7754, 0.9372], ["Al", 0.2166, 0.3242, 0.6906], ["O", 0.8908, 0.4156, 0.6721], ["O", 0.4541, 0.404, 0.7691], ["Al", 0.6191, 0.0805, 0.837], ["O", 0.1919, 0.8171, 0.8632], ["Al", 0.6692, 0.4869, 0.6393], ["Al", 0.1204, 0.7551, 0.7761], ["O", 0.9642, 0.024, 0.8146], ["O", 0.6518, 0.103, 0.8715], ["Si", 0.4352, 0.4014, 0.7371], ["N", 0.3885, 0.6928, 0.9611], ["O", 0.001, 0.0653, 0.6271], ["N", 0.7409, 0.2029, 0.9242], ["O", 0.1084, 0.4683, 0.8277], ["Si", 0.5861, 0.2472, 0.736], ["O", 0.8763, 0.4114, 0.7745], ["O", 0.5842, 0.9453, 0.6962], ["O", 0.4368, 0.0188, 0.8306], ["O", 0.0969, 0.8014, 0.6615], ["Si", 0.5225, 0.0479, 0.6923], ["Al", 0.1789, 0.8856, 0.6928], ["Si", 0.0667, 0.3316, 0.8459], ["O", 0.219, 0.0653, 0.8156], ["Al", 0.2439, 0.6082, 0.8101], ["Si", 0.8393, 0.0619, 0.8162], ["O", 0.5154, 0.5203, 0.9572], ["Al", 0.8603, 0.9931, 0.9391], ["O", 0.2074, 0.648, 0.8967], ["O", 0.8903, 0.3216, 0.9711], ["Si", 0.0483, 0.4694, 0.6834], ["Si", 0.1212, 0.6948, 0.6428], ["Si", 0.905, 0.2868, 0.9378], ["O", 0.2172, 0.3245, 0.6248], ["O", 0.0789, 0.3425, 0.6808], ["Al", 0.3654, 0.4927, 0.6386], ["O", 0.2663, 0.9073, 0.9139], ["O", 0.6, 0.7388, 0.6854], ["O", 0.6834, 0.5529, 0.913], ["O", 0.3565, 0.6266, 0.6232], ["O", 0.203, 0.1887, 0.6707], ["Al", 0.3061, 0.009, 0.9431], ["O", 0.6762, 0.4536, 0.6747], ["Si", 0.6724, 0.0623, 0.9021]]}, "structure_after_r2scan": {"lattice_angstrom": [[9.567, 5.524, 0.0], [-9.567, 5.524, 0.0], [0.0, 0.0, 47.838]], "sites_fractional": [["Ga", 0.0041, 0.5077, 0.5863], ["Ga", 0.1755, 0.827, 0.5859], ["Ga", 0.0034, 1.0, 0.5857], ["Ga", 0.1746, 0.3329, 0.5859], ["Ga", 0.3397, 0.6609, 0.5878], ["Ga", 0.3304, 0.1571, 0.587], ["Ga", 0.5064, 0.4966, 0.5866], ["Ga", 0.6723, 0.8315, 0.5862], ["Ga", 0.5022, 0.9982, 0.5849], ["Ga", 0.6709, 0.3339, 0.5842], ["Ga", 0.8331, 0.661, 0.589], ["Ga", 0.836, 0.1646, 0.5853], ["N", 0.1759, 0.6636, 0.572], ["N", 0.336, 0.9958, 0.5719], ["N", 0.1671, 0.1645, 0.5724], ["N", 0.3392, 0.4947, 0.5724], ["N", 0.5045, 0.8321, 0.574], ["N", 0.4987, 0.3261, 0.5733], ["N", 0.6685, 0.6649, 0.5729], ["N", 0.8395, 0.0016, 0.5722], ["N", 0.6713, 0.1654, 0.5726], ["N", 0.836, 0.4995, 0.5718], ["N", 0.0046, 0.831, 0.5759], ["N", 0.0047, 0.3353, 0.5757], ["Ga", 0.1684, 0.6663, 0.532], ["Ga", 0.3335, 0.9997, 0.5318], ["Ga", 0.1669, 0.1666, 0.5319], ["Ga", 0.3346, 0.4999, 0.5322], ["Ga", 0.5001, 0.8325, 0.5327], ["Ga", 0.4991, 0.3325, 0.5324], ["Ga", 0.6667, 0.6661, 0.5325], ["Ga", 0.834, 1.0, 0.5317], ["Ga", 0.667, 0.1666, 0.5318], ["Ga", 0.8338, 0.5008, 0.5319], ["Ga", 0.0001, 0.8322, 0.5332], ["Ga", 0.0011, 0.3344, 0.5329], ["N", 0.0, 0.5, 0.5188], ["N", 0.1667, 0.8333, 0.5188], ["N", 0.0, 0.0, 0.5188], ["N", 0.1667, 0.3333, 0.5188], ["N", 0.3333, 0.6667, 0.5188], ["N", 0.3333, 0.1667, 0.5188], ["N", 0.5, 0.5, 0.5188], ["N", 0.6667, 0.8333, 0.5188], ["N", 0.5, 0.0, 0.5188], ["N", 0.6667, 0.3333, 0.5188], ["N", 0.8333, 0.6667, 0.5188], ["N", 0.8333, 0.1667, 0.5188], ["Ga", 0.0, 0.5, 0.4779], ["Ga", 0.1667, 0.8333, 0.4779], ["Ga", 0.0, 0.0, 0.4779], ["Ga", 0.1667, 0.3333, 0.4779], ["Ga", 0.3333, 0.6667, 0.4779], ["Ga", 0.3333, 0.1667, 0.4779], ["Ga", 0.5, 0.5, 0.4779], ["Ga", 0.6667, 0.8333, 0.4779], ["Ga", 0.5, 0.0, 0.4779], ["Ga", 0.6667, 0.3333, 0.4779], ["Ga", 0.8333, 0.6667, 0.4779], ["Ga", 0.8333, 0.1667, 0.4779], ["N", 0.1667, 0.6667, 0.4646], ["N", 0.3333, 1.0, 0.4646], ["N", 0.1667, 0.1667, 0.4646], ["N", 0.3333, 0.5, 0.4646], ["N", 0.5, 0.8333, 0.4646], ["N", 0.5, 0.3333, 0.4646], ["N", 0.6667, 0.6667, 0.4646], ["N", 0.8333, 1.0, 0.4646], ["N", 0.6667, 0.1667, 0.4646], ["N", 0.8333, 0.5, 0.4646], ["N", 0.0, 0.8333, 0.4646], ["N", 1.0, 0.3333, 0.4646], ["Ga", 0.1667, 0.6667, 0.4236], ["Ga", 0.3333, 1.0, 0.4236], ["Ga", 0.1667, 0.1667, 0.4236], ["Ga", 0.3333, 0.5, 0.4236], ["Ga", 0.5, 0.8333, 0.4236], ["Ga", 0.5, 0.3333, 0.4236], ["Ga", 0.6667, 0.6667, 0.4236], ["Ga", 0.8333, 1.0, 0.4236], ["Ga", 0.6667, 0.1667, 0.4236], ["Ga", 0.8333, 0.5, 0.4236], ["Ga", 0.0, 0.8333, 0.4236], ["Ga", 1.0, 0.3333, 0.4236], ["N", 0.0, 0.5, 0.4103], ["N", 0.1667, 0.8333, 0.4103], ["N", 0.0, 0.0, 0.4103], ["N", 0.1667, 0.3333, 0.4103], ["N", 0.3333, 0.6667, 0.4103], ["N", 0.3333, 0.1667, 0.4103], ["N", 0.5, 0.5, 0.4103], ["N", 0.6667, 0.8333, 0.4103], ["N", 0.5, 0.0, 0.4103], ["N", 0.6667, 0.3333, 0.4103], ["N", 0.8333, 0.6667, 0.4103], ["N", 0.8333, 0.1667, 0.4103], ["Ga", 0.0, 0.5, 0.3694], ["Ga", 0.1667, 0.8333, 0.3694], ["Ga", 0.0, 0.0, 0.3694], ["Ga", 0.1667, 0.3333, 0.3694], ["Ga", 0.3333, 0.6667, 0.3694], ["Ga", 0.3333, 0.1667, 0.3694], ["Ga", 0.5, 0.5, 0.3694], ["Ga", 0.6667, 0.8333, 0.3694], ["Ga", 0.5, 0.0, 0.3694], ["Ga", 0.6667, 0.3333, 0.3694], ["Ga", 0.8333, 0.6667, 0.3694], ["Ga", 0.8333, 0.1667, 0.3694], ["N", 0.1667, 0.6667, 0.356], ["N", 0.3333, 1.0, 0.356], ["N", 0.1667, 0.1667, 0.356], ["N", 0.3333, 0.5, 0.356], ["N", 0.5, 0.8333, 0.356], ["N", 0.5, 0.3333, 0.356], ["N", 0.6667, 0.6667, 0.356], ["N", 0.8333, 1.0, 0.356], ["N", 0.6667, 0.1667, 0.356], ["N", 0.8333, 0.5, 0.356], ["N", 0.0, 0.8333, 0.356], ["N", 1.0, 0.3333, 0.356], ["H", 0.3333, 1.0, 0.3346], ["H", 0.1667, 0.1667, 0.3346], ["H", 0.3333, 0.5, 0.3346], ["H", 0.5, 0.8333, 0.3346], ["H", 0.6667, 0.6667, 0.3346], ["H", 0.6667, 0.1667, 0.3346], ["H", 0.8333, 0.5, 0.3346], ["H", 0.0, 0.8333, 0.3346], ["H", 1.0, 0.3333, 0.3346], ["Ga", 0.9897, 0.4838, 0.0007], ["Ga", 0.1528, 0.8313, 0.9979], ["Ga", 0.9988, 0.0046, 0.0011], ["Ga", 0.1705, 0.3357, 0.002], ["Ga", 0.3342, 0.671, 0.9984], ["Ga", 0.323, 0.1639, 0.0001], ["Ga", 0.4925, 0.5013, 0.9998], ["Ga", 0.6668, 0.8487, 0.999], ["Ga", 0.4925, 0.008, 0.0002], ["Ga", 0.6619, 0.3395, 0.9978], ["Ga", 0.8287, 0.6668, 0.0005], ["Ga", 0.8374, 0.1826, 0.0018], ["N", 0.1585, 0.663, 0.0103], ["N", 0.3217, 0.9952, 0.0136], ["N", 0.1628, 0.1658, 0.0156], ["N", 0.3347, 0.5075, 0.0143], ["N", 0.499, 0.8435, 0.0131], ["N", 0.4928, 0.3346, 0.0128], ["N", 0.6626, 0.6731, 0.0115], ["N", 0.8332, 0.0103, 0.0134], ["N", 0.6632, 0.1734, 0.0126], ["N", 0.8314, 0.5009, 0.013], ["N", 0.9907, 0.8328, 0.0137], ["N", 0.0073, 0.336, 0.0168], ["Ga", 0.1658, 0.6663, 0.0528], ["Ga", 0.3314, 0.9991, 0.054], ["Ga", 0.1664, 0.1666, 0.055], ["Ga", 0.3338, 0.5012, 0.0544], ["Ga", 0.4999, 0.8349, 0.0537], ["Ga", 0.4986, 0.3332, 0.0537], ["Ga", 0.6658, 0.6678, 0.0535], ["Ga", 0.8337, 0.0015, 0.0542], ["Ga", 0.6656, 0.1674, 0.0538], ["Ga", 0.833, 0.4997, 0.0541], ["Ga", 0.9994, 0.8335, 0.0542], ["Ga", 0.0016, 0.3337, 0.056], ["N", 0.0, 0.5, 0.0677], ["N", 0.1667, 0.8333, 0.0677], ["N", 0.0, 0.0, 0.0677], ["N", 0.1667, 0.3333, 0.0677], ["N", 0.3333, 0.6667, 0.0677], ["N", 0.3333, 0.1667, 0.0677], ["N", 0.5, 0.5, 0.0677], ["N", 0.6667, 0.8333, 0.0677], ["N", 0.5, 0.0, 0.0677], ["N", 0.6667, 0.3333, 0.0677], ["N", 0.8333, 0.6667, 0.0677], ["N", 0.8333, 0.1667, 0.0677], ["Ga", 0.0, 0.5, 0.1086], ["Ga", 0.1667, 0.8333, 0.1086], ["Ga", 0.0, 0.0, 0.1086], ["Ga", 0.1667, 0.3333, 0.1086], ["Ga", 0.3333, 0.6667, 0.1086], ["Ga", 0.3333, 0.1667, 0.1086], ["Ga", 0.5, 0.5, 0.1086], ["Ga", 0.6667, 0.8333, 0.1086], ["Ga", 0.5, 0.0, 0.1086], ["Ga", 0.6667, 0.3333, 0.1086], ["Ga", 0.8333, 0.6667, 0.1086], ["Ga", 0.8333, 0.1667, 0.1086], ["N", 0.1667, 0.6667, 0.122], ["N", 0.3333, 1.0, 0.122], ["N", 0.1667, 0.1667, 0.122], ["N", 0.3333, 0.5, 0.122], ["N", 0.5, 0.8333, 0.122], ["N", 0.5, 0.3333, 0.122], ["N", 0.6667, 0.6667, 0.122], ["N", 0.8333, 1.0, 0.122], ["N", 0.6667, 0.1667, 0.122], ["N", 0.8333, 0.5, 0.122], ["N", 0.0, 0.8333, 0.122], ["N", 1.0, 0.3333, 0.122], ["Ga", 0.1667, 0.6667, 0.1629], ["Ga", 0.3333, 1.0, 0.1629], ["Ga", 0.1667, 0.1667, 0.1629], ["Ga", 0.3333, 0.5, 0.1629], ["Ga", 0.5, 0.8333, 0.1629], ["Ga", 0.5, 0.3333, 0.1629], ["Ga", 0.6667, 0.6667, 0.1629], ["Ga", 0.8333, 1.0, 0.1629], ["Ga", 0.6667, 0.1667, 0.1629], ["Ga", 0.8333, 0.5, 0.1629], ["Ga", 0.0, 0.8333, 0.1629], ["Ga", 1.0, 0.3333, 0.1629], ["N", 0.0, 0.5, 0.1763], ["N", 0.1667, 0.8333, 0.1763], ["N", 0.0, 0.0, 0.1763], ["N", 0.1667, 0.3333, 0.1763], ["N", 0.3333, 0.6667, 0.1763], ["N", 0.3333, 0.1667, 0.1763], ["N", 0.5, 0.5, 0.1763], ["N", 0.6667, 0.8333, 0.1763], ["N", 0.5, 0.0, 0.1763], ["N", 0.6667, 0.3333, 0.1763], ["N", 0.8333, 0.6667, 0.1763], ["N", 0.8333, 0.1667, 0.1763], ["Ga", 0.0, 0.5, 0.2172], ["Ga", 0.1667, 0.8333, 0.2172], ["Ga", 0.0, 0.0, 0.2172], ["Ga", 0.1667, 0.3333, 0.2172], ["Ga", 0.3333, 0.6667, 0.2172], ["Ga", 0.3333, 0.1667, 0.2172], ["Ga", 0.5, 0.5, 0.2172], ["Ga", 0.6667, 0.8333, 0.2172], ["Ga", 0.5, 0.0, 0.2172], ["Ga", 0.6667, 0.3333, 0.2172], ["Ga", 0.8333, 0.6667, 0.2172], ["Ga", 0.8333, 0.1667, 0.2172], ["N", 0.1667, 0.6667, 0.2305], ["N", 0.3333, 1.0, 0.2305], ["N", 0.1667, 0.1667, 0.2305], ["N", 0.3333, 0.5, 0.2305], ["N", 0.5, 0.8333, 0.2305], ["N", 0.5, 0.3333, 0.2305], ["N", 0.6667, 0.6667, 0.2305], ["N", 0.8333, 1.0, 0.2305], ["N", 0.6667, 0.1667, 0.2305], ["N", 0.8333, 0.5, 0.2305], ["N", 0.0, 0.8333, 0.2305], ["N", 1.0, 0.3333, 0.2305], ["H", 0.3333, 1.0, 0.2519], ["H", 0.1667, 0.1667, 0.2519], ["H", 0.3333, 0.5, 0.2519], ["H", 0.5, 0.8333, 0.2519], ["H", 0.6667, 0.6667, 0.2519], ["H", 0.6667, 0.1667, 0.2519], ["H", 0.8333, 0.5, 0.2519], ["H", 0.0, 0.8333, 0.2519], ["H", 1.0, 0.3333, 0.2519], ["O", 0.5215, 0.9427, 0.9156], ["O", 0.791, 0.6315, 0.6249], ["O", 0.0225, 0.4324, 0.9264], ["O", 0.6946, 0.9211, 0.9614], ["Si", 0.732, 0.3454, 0.6855], ["Al", 0.1489, 0.1797, 0.9473], ["Al", 0.3714, 0.4133, 0.7988], ["Al", 0.3371, 0.9873, 0.6391], ["O", 0.4448, 0.3126, 0.8214], ["O", 0.0844, 0.9398, 0.7088], ["O", 0.8004, 0.1354, 0.6262], ["Si", 0.1525, 0.4833, 0.9048], ["Si", 0.4553, 0.6074, 0.7006], ["O", 0.3399, 0.6309, 0.7161], ["O", 0.1574, 0.2457, 0.8407], ["O", 0.0089, 0.5774, 0.6209], ["Si", 0.2061, 0.6472, 0.7271], ["Al", 0.1222, 0.2316, 0.7555], ["O", 0.3157, 0.5276, 0.7905], ["O", 0.0894, 0.3689, 0.8793], ["O", 0.1185, 0.8404, 0.9602], ["O", 0.0218, 0.0515, 0.7559], ["O", 0.1532, 0.5869, 0.6639], ["N", 0.6197, 0.6805, 0.872], ["O", 0.7589, 0.9734, 0.9044], ["Si", 0.727, 0.3305, 0.7924], ["O", 0.5059, 0.4694, 0.6264], ["N", 0.6452, 0.3633, 0.9593], ["O", 0.6784, 0.937, 0.8306], ["O", 0.1895, 0.2494, 0.7896], ["Al", 0.5864, 0.2004, 0.9402], ["O", 0.651, 0.4626, 0.8582], ["O", 0.0108, 0.7916, 0.7609], ["N", 0.0512, 0.5056, 0.7171], ["O", 0.2372, 0.7938, 0.7152], ["O", 0.488, 0.2947, 0.7231], ["O", 0.811, 0.9855, 0.6714], ["N", 0.2676, 0.0937, 0.6239], ["O", 0.507, 0.0776, 0.7248], ["Si", 0.6623, 0.5106, 0.9466], ["O", 0.241, 0.8145, 0.6232], ["O", 0.7969, 0.0619, 0.7846], ["Al", 0.977, 0.8963, 0.7371], ["O", 0.7436, 0.3286, 0.7209], ["N", 0.6309, 0.179, 0.6741], ["O", 0.3628, 0.4773, 0.6769], ["O", 0.4418, 0.3911, 0.8926], ["Si", 0.5978, 0.4562, 0.8267], ["O", 0.9633, 0.1753, 0.9352], ["O", 0.9045, 0.1921, 0.8368], ["O", 0.8109, 0.6452, 0.9603], ["O", 0.2059, 0.3358, 0.9656], ["O", 0.7249, 0.8676, 0.6226], ["Si", 0.7024, 0.8901, 0.6973], ["O", 0.2074, 0.1745, 0.9135], ["O", 0.2913, 0.4879, 0.9188], ["O", 0.4395, 0.1726, 0.9206], ["Al", 0.7045, 0.7897, 0.9022], ["O", 0.2567, 0.3128, 0.7281], ["O", 0.1838, 0.6489, 0.7604], ["N", 0.7946, 0.9093, 0.7265], ["O", 0.5408, 0.5673, 0.8199], ["O", 0.0042, 0.7061, 0.908], ["Al", 0.6629, 0.1753, 0.6374], ["O", 0.6917, 0.2179, 0.8164], ["Si", 0.1257, 0.1309, 0.8159], ["O", 0.3611, 0.9784, 0.676], ["Si", 0.1614, 0.7668, 0.8959], ["Al", 0.5522, 0.72, 0.8401], ["Al", 0.3021, 0.8299, 0.8379], ["O", 0.6034, 0.2453, 0.7688], ["Al", 0.5262, 0.8454, 0.9431], ["O", 0.4711, 0.039, 0.9619], ["O", 0.9974, 0.0158, 0.9628], ["O", 0.9704, 0.2434, 0.7449], ["Al", 0.3691, 0.1324, 0.8354], ["Si", 0.3546, 0.2205, 0.8985], ["O", 0.5101, 0.5378, 0.7229], ["Si", 0.1737, 0.1591, 0.6385], ["Si", 0.4156, 0.5827, 0.9405], ["O", 0.8579, 0.8398, 0.9234], ["O", 0.5044, 0.0371, 0.6234], ["O", 0.3904, 0.7236, 0.835], ["O", 0.711, 0.46, 0.8049], ["Si", 0.5923, 0.5207, 0.8833], ["O", 0.3476, 0.1468, 0.8697], ["O", 0.2714, 0.1245, 0.9634], ["O", 0.1951, 0.7371, 0.8083], ["Al", 0.8579, 0.0493, 0.7521], ["Al", 0.9292, 0.3807, 0.7425], ["O", 0.5514, 0.7128, 0.9241], ["O", 0.6765, 0.331, 0.6232], ["Si", 0.8299, 0.0066, 0.6387], ["Al", 0.9643, 0.7709, 0.9372], ["Al", 0.2124, 0.3129, 0.6913], ["O", 0.885, 0.4001, 0.6721], ["O", 0.45, 0.392, 0.7695], ["Al", 0.6144, 0.0694, 0.8371], ["O", 0.1878, 0.8108, 0.8634], ["Al", 0.6681, 0.4804, 0.6399], ["Al", 0.1138, 0.7398, 0.7768], ["O", 0.9602, 0.013, 0.8156], ["O", 0.6496, 0.098, 0.8716], ["Si", 0.4309, 0.3886, 0.7375], ["N", 0.389, 0.69, 0.9615], ["O", 0.9989, 0.06, 0.6276], ["N", 0.7373, 0.1978, 0.9245], ["O", 0.1054, 0.4576, 0.8287], ["Si", 0.5821, 0.2352, 0.7362], ["O", 0.8715, 0.3994, 0.7748], ["O", 0.5794, 0.9341, 0.696], ["O", 0.4324, 0.0081, 0.8314], ["O", 0.0867, 0.7826, 0.6633], ["Si", 0.5169, 0.0363, 0.6926], ["Al", 0.1748, 0.8725, 0.6936], ["Si", 0.0619, 0.3203, 0.8467], ["O", 0.2145, 0.0542, 0.8167], ["Al", 0.2419, 0.5967, 0.8113], ["Si", 0.8358, 0.0514, 0.8167], ["O", 0.5135, 0.5176, 0.9575], ["Al", 0.8567, 0.989, 0.9391], ["O", 0.2032, 0.6423, 0.897], ["O", 0.8874, 0.3163, 0.9712], ["Si", 0.0428, 0.456, 0.6835], ["Si", 0.1159, 0.683, 0.6436], ["Si", 0.9016, 0.2822, 0.9378], ["O", 0.216, 0.3187, 0.6252], ["O", 0.074, 0.3293, 0.6812], ["Al", 0.364, 0.4869, 0.6393], ["O", 0.2609, 0.9007, 0.9144], ["O", 0.5945, 0.7275, 0.6859], ["O", 0.6803, 0.548, 0.9133], ["O", 0.3561, 0.6211, 0.6236], ["O", 0.1998, 0.1787, 0.6712], ["Al", 0.3051, 0.0078, 0.9428], ["O", 0.6759, 0.4466, 0.6752], ["Si", 0.6683, 0.0574, 0.9022]]}, "definitions": "The barrier for holes is the channel's valence edge less the insulator's, and that for electrons is the insulator's conduction edge less the channel's. By our own rule, the glass's valence edge passes over one filled level for every 20 anions, which in oxides usually puts it 0.2 to 0.7 eV under the highest, and with nitrogen can put it further. Its conduction edge passes over up to as many empty levels that are spread over fewer than ten atoms.", "run_times": ["r²SCAN and HSE06 on the channel's crystal (4 atoms): 11 s on 16 vCPUs (Intel Xeon).", "melt, quench and vibrations of the glass with PET-MAD, 6 runs (123 atoms): 2,632 to 2,763 s each on 4 vCPUs (AMD EPYC).", "r²SCAN relaxation of the glass in the DFT code, 6 runs (123 atoms): 181 to 323 s each on 16 vCPUs (AMD EPYC, Intel Xeon).", "levels of the glass in the DFT code, once with HSE06 and twice with dielectric-dependent PBE0, 6 runs (123 atoms): 155 to 327 s each on 16 vCPUs (AMD EPYC).", "melt and quench of the insulator on the channel with PET-MAD, 10 runs (305 atoms): 1,427 to 2,231 s each on 16 vCPUs (AMD EPYC).", "r²SCAN relaxation of the stack in the DFT code, 10 runs (395 atoms): 402 to 655 s each on 16 vCPUs (AMD EPYC, Intel Xeon)."]}